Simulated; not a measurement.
{"formula": "Fe4O5F3", "space_group": "P-1", "property": "band gap", "method": {"name": "HSE06, without phonons or spin–orbit coupling", "program": "dft", "known_error": "In our tests on 44 magnetic insulators of 3d metals, HSE06 missed the measured gap, mostly an edge of absorption, by 0.7 eV on average, and was usually too wide."}, "notes": ["The least direct gap is taken within one spin.", "HSE06's band edges were sought on its k-mesh, at points where the ground state's bands lie at or near their edges, and where its own levels pointed to a narrower gap. So a place that symmetry doesn't fix is usually taken from those bands, and is only rough.", "HSE06 can hold up moments and open a false gap in a compound that is really a metal, as many with one d electron or a mixed valence are.", "Coordinates of k are in the reciprocal axes of the conventional cell.", "The remaining notes are on the crystal's structure and ground state.", "r²SCAN+U can choose the wrong magnetic order, or give one to a crystal that really has none."], "caution": "The crystal's structure or ground state is in some doubt; see the notes after the results.", "structure": {"cell": {"a": 4.626, "b": 5.495, "c": 10.158, "alpha": 95.54, "beta": 90.14, "gamma": 91.53}, "sites": [["Fe", "1a", 0, 0, 0], ["Fe", "1e", 0.5, 0.5, 0], ["Fe", "1f", 0.5, 0, 0.5], ["Fe", "1g", 0, 0.5, 0.5], ["Fe", "2i", 0.0271, 0.2538, 0.7394], ["Fe", "2i", 0.4349, 0.772, 0.7546], ["O", "2i", 0.1899, 0.532, 0.6627], ["O", "2i", 0.1884, 0.261, 0.925], ["O", "2i", 0.1954, 0.755, 0.43], ["O", "2i", 0.2872, 0.7751, 0.9303], ["O", "2i", 0.3045, 0.0369, 0.6712], ["F", "2i", 0.2077, 0.0267, 0.1809], ["F", "2i", 0.3003, 0.2611, 0.415], ["F", "2i", 0.3156, 0.5161, 0.1788]], "relaxed_in": "r²SCAN+U (U = 2.5 eV on Fe)", "starting_structure": "a calculated one from the Materials Project"}, "values": {"band_gap_eV": 1.15, "gap_type": "between opposite spins", "valence_top_at": "near k = (0.4, 0.16, −0.06)", "conduction_bottom_at": "zone-boundary point k = (0, 0.5, −0.5)", "least_direct_gap_eV": 1.47, "least_direct_gap_at": "zone-boundary point k = (0, 0.5, 0)", "sizes_of_the_largest_moments_within_atomic_spheres_μB": {"Fe": 4.07, "O": 0.19}}, "ground_state": {"method": "r²SCAN+U", "program": "dft", "energy_above_hull_meV_per_atom": 83, "band_gap_eV": 0.24, "magnetic_order": "ferrimagnetic"}, "notes_on_the_results": {"notes": ["The valence top is in the minority spin, and the conduction bottom in the other.", "The remaining notes are on the crystal's structure and ground state.", "Another structure of this formula, one from the Materials Project in space group Amm2, lies 18 meV per atom below the crystal."]}, "run_times": {"this_property": ["HSE06 single point with band energies, 2 runs (24 atoms, 32 k-points, spin-polarised): 1.9 min (bands at 7 k-points) and 2.0 min (bands at 5 k-points) on 16 vCPUs (Intel Xeon)."]}}